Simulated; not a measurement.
{"formula": "GeSb4Te7", "space_group": "P-3m1", "property": "core-level shift in X-ray photoemission", "of": {"line": "Ge 3d", "reference": "germanium, in space group 227"}, "method": {"name": "r²SCAN without spin–orbit coupling, with a core electron taken out of one atom in a supercell of 108 atoms, and the valence electrons relaxed (ΔSCF). Our own script subtracts the reference crystal's result", "program": "VASP 6.6.1, with our DFT code and pydefect 0.10.1 for a charged supercell's images", "known_error": "In our tests on 31 lines of mostly covalent crystals with a gap and no oxygen or halogen, it missed the measured shifts by 0.3 eV on average, usually too high, and by about 0.9 in diamond, AlN and ZnS, while in ionic oxides most shifts were about 1 eV too high."}, "notes": ["The hole leaves the supercell charged. The screening part includes a correction of +0.02 eV for its periodic images, with the electrons' permittivity of 28.5 to 48.5 that our DFT code gives in r²SCAN.", "Counted from the valence band's top, as the known error's measurements of such crystals are too, a shift tells as much of that top as of the atom's charge. Counted from the Fermi level, as most spectra are, the line would lie higher by up to that top's real distance from the conduction band. The top is r²SCAN's, whose error differs between kinds of state, so a small shift between two crystals with unlike tops may be the functional's.", "If the valence band's top is mainly of the p states of Te, spin–orbit coupling would raise it, and the shift with it, by tenths of an eV.", "The reference is counted from its valence band's top, so the shift is higher than it would be from its Fermi level, by up to its gap. The reference's hole is corrected for its periodic images, and that is subtracted with it.", "A positive shift is a higher binding energy than the reference's. The initial-state part is from the level's depth in the ground state, and the screening part is positive where the hole is screened less well than in the reference. Satellites, vibrations and surfaces are left out.", "The level's depth is from the crystal's own cell, and the screening part from two runs of the supercell with the same settings, with the hole and without. There the hole's atom is a species of its own, and the others may have softer PAW files.", "The reference was calculated at its measured structure.", "The remaining notes are on the crystal's structure and ground state.", "Without spin–orbit coupling, a narrow gap in r²SCAN+rVV10 of a compound of Sb, Te, Hg or Tl can be too wide as well as too narrow.", "With spin–orbit coupling a gap in r²SCAN+rVV10 is usually too narrow, so it needn't be nearer the real one than the gap without."], "structure": {"cell": {"a": 4.27, "c": 24.055}, "sites": [["Ge", "1a", 0, 0, 0], ["Sb", "2d", "1/3", "2/3", 0.1528], ["Sb", "2d", "1/3", "2/3", 0.4176], ["Te", "1b", 0, 0, 0.5], ["Te", "2c", 0, 0, 0.2234], ["Te", "2d", "1/3", "2/3", 0.6533], ["Te", "2d", "1/3", "2/3", 0.9304]], "relaxed_in": "r²SCAN+rVV10", "starting_structure": "a calculated one from the Materials Project"}, "values": {"binding_energy_from_the_valence_band_top_eV": 29.85, "binding_energy_shift_eV": 0.49, "initial_state_part_eV": 0.6, "screening_part_eV": -0.11, "counted_from": "the valence band's top", "reference_counted_from": "the valence band's top"}, "ground_state": {"method": "r²SCAN+rVV10", "program": "our DFT code", "energy_above_hull_meV_per_atom": 2, "magnetic_order": "none"}, "run_times": {"this_property": ["Our DFT code, r²SCAN DFPT permittivity and Born charges with their ground state (12 atoms, 144 k-points, 441-point k-mesh for the density and further k-points of its own for the field's response): 2.0 min on 16 vCPUs (AMD EPYC).", "Our DFT code, r²SCAN DFPT permittivity and Born charges with their ground state (2 atoms, 9×9×9 k-mesh, further k-points of its own for the field's response): 6 s on 4 vCPUs (AMD EPYC).", "pydefect, image-charge correction, 2 runs: 2 to 3 s each on 4 vCPUs (AMD EPYC).", "Its runs, timed or not, include those on its reference."]}}